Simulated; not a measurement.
{"formula": "Ca2Mg", "space_group": "P4/mmm", "property": "plasma frequency and Fermi velocity", "method": {"name": "r²SCAN", "program": "The DFT code and BoltzTraP2 26.3.1", "known_error": "In our tests on 28 metals, its plasma frequencies missed the measured ones by 13% in the median and were mostly too high, most of all in the magnets Fe and FeSn, at 1.7 and 2.6 times the measured."}, "notes": ["BoltzTraP2 interpolated the bands from 624 irreducible k-points. The sums over the Fermi surface are at 300 K, without spin–orbit coupling. The plasma frequency is Drude's, unscreened. All electrons are taken to have one mean free path λ, which isn't calculated. Correlations that make electrons heavier are left out."], "structure": {"cell": {"a": 3.979, "c": 13.387}, "sites": [["Ca", "1a", 0, 0, 0], ["Ca", "1d", 0.5, 0.5, 0.5], ["Ca", "2g", 0, 0, 0.295], ["Mg", "2h", 0.5, 0.5, 0.1481]], "relaxed_in": "r²SCAN", "starting_structure": "a calculated one from the Alexandria database"}, "values": {"plasma_frequency_eV": 4.34, "rms_fermi_velocity_1e5_m_per_s": 5.36, "resistivity_times_mean_free_path_1e-16_ohm_m2": 15.0, "lowest_plasma_frequency_eV": 4.17, "highest_plasma_frequency_eV": 4.43, "resistivity_times_mean_free_path_along_best_axis_1e-16_ohm_m2": 14.9, "resistivity_times_mean_free_path_along_worst_axis_1e-16_ohm_m2": 15.2}, "ground_state": {"method": "r²SCAN", "program": "dft", "energy_above_hull_meV_per_atom": 13, "magnetic_order": "none"}, "notes_on_the_results": {"notes": ["The plasma frequency is 4.43 eV in the ab plane and 4.17 along c, with a root mean square of 4.34. On their own k-mesh, these sums have 0.89 states per eV and atom at the Fermi level.", "The resistivity times λ is 14.9 × 10⁻¹⁶ Ω m² in the ab plane and 15.2 along c, with a harmonic mean of 15.0."]}, "run_times": {"this_property": ["r²SCAN single point with band energies, 2 runs (6 atoms, 196 k-points): 21 s (bands at 110 k-points) and 23 s (bands at 50 k-points) on 4 vCPUs (Intel Xeon).", "r²SCAN single point with band energies, 5 runs (6 atoms, 196 k-points): from 6 s to 9 s (both of those: bands at 320 k-points) on 16 vCPUs, summing to 37 s.", "BoltzTraP2, band interpolation and Boltzmann transport, 4 runs (6 atoms, 7 bands): from 8 s (50 irreducible k-points) to 9 s (110 irreducible k-points) on 4 vCPUs (AMD EPYC), summing to 33 s.", "Together these used 15 vCPU-minutes."]}}